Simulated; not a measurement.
{"formula": "Cr3Pd2", "space_group": "C2/m", "property": "altermagnetism and spin splitting", "method": {"name": "r²SCAN", "program": "dft", "known_error": "Its classing of a given order agreed with a second analysis for all 137 antiferromagnets in our tests, so it is as sure as the calculated order and structure."}, "notes": ["These values belong to the calculated collinear order, which may well not be the real one, and another order would have others.", "The remaining notes are on the crystal's structure and ground state.", "r²SCAN puts the magnetic metals Cr, Fe and Co too low in energy beside many of their compounds, so one that has been made can seem unstable, most of all where that element is among its competing phases.", "r²SCAN can give a metal moments that are too large, or that the real one lacks, and can choose the wrong order.", "r²SCAN's large moments on Cr made several metals' volumes over 5% too large in our tests."], "structure": {"cell": {"a": 13.333, "b": 4.02, "c": 2.706, "beta": 95.54}, "sites": [["Cr", "2a", 0, 0, 0], ["Cr", "4i", 0.4031, 0, 0.3141], ["Pd", "4i", 0.1958, 0, 0.2222]], "relaxed_in": "r²SCAN", "starting_structure": "a calculated one from the Open Quantum Materials Database"}, "values": {"is_altermagnet": false, "largest_spin_moment_within_a_sphere_μB": 3.14}, "ground_state": {"method": "r²SCAN", "program": "dft", "energy_above_hull_meV_per_atom": 93, "magnetic_order": "antiferromagnetic"}, "notes_on_the_results": {"notes": ["In the calculated order, spins are opposed in all of the Cr1–Cr2 pairs at 2.58 Å and in all of the Cr2–Cr2 pairs at 2.68 Å. An element's sites are numbered as they come in the structure. The real crystal's pattern can be another.", "It isn't an altermagnet, since a translation takes one spin's atoms to the other's, which makes the two spins' bands the same at every k-point. None of the orders that were searched is one.", "The remaining notes are on the crystal's structure and ground state.", "The crystal's relaxation began in space group I4/mmm with 5 atoms in the primitive cell, and didn't keep that symmetry."]}}